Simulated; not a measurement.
{"formula": "Sc3AlC", "space_group": "Pm-3m", "property": "relaxed structure and formation energy", "method": {"name": "r²SCAN", "program": "our DFT code", "known_error": "On alloys and other crystals with few anions or none in our tests, it missed measured formation enthalpies by 0.05 eV per atom and volumes by 1.5% on average. Its competing phases and elements may have used any of our builds. Put on one zero, their energies agreed within 0.13 meV per atom in nine of ten, but about one magnetic run in fifty ended in another state."}, "notes": ["A learned potential took the relaxation's first steps, and DFT finished it. No distortion of lower symmetry was looked for, except any that an order of spins or orbitals brings, so the crystal may be unstable against one.", "The hull is built from a list of measured and predicted phases of these elements, in the same method. Most of those were relaxed by a learned potential and then loosely by DFT, which in a few left the potential's cell as it was.", "In our tests the cohesive energies of 22 transition metals missed by 0.4 eV per atom on average, and a compound carries its elements' errors in proportion.", "The states at the Fermi level are averaged over about 0.1 eV.", "The formation energy is relative to hcp Sc (ferromagnetic in r²SCAN, unlike the real metal; the moments lower that metal by about 40 meV per Sc atom), fcc Al and graphite.", "Our list of phases has no other structure of this formula, so none was compared."], "values": {"formation_energy_eV_per_atom": -0.695, "energy_above_hull_meV_per_atom": 0, "cohesive_energy_eV_per_atom": 5.35, "band_gap_eV": 0.0, "states_at_fermi_level_per_eV_per_atom": 0.09, "unenhanced_sommerfeld_coefficient_mJ_per_K2_per_mol_of_atoms": 0.22, "density_g_per_cm3": 3.16, "volume_Å3_per_atom": 18.25, "magnetic_order": "none", "dimensions_of_bonding": 3, "is_polar": false, "nearest_neighbours_Å": {"Sc–C": 2.25, "Sc–Al": 3.18}, "neighbours": {"Sc": "2 C at 2.25 Å (180° apart), 8 Sc at 3.18 Å and 4 Al at 3.18 Å", "Al": "12 Sc at 3.18 Å [cuboctahedron]", "C": "6 Sc at 2.25 Å [CSc₆ octahedron]"}, "lowest_mixture_of_other_formulas": [{"formula": "Sc6Al2C", "space_group": "Fm-3m", "share_of_atoms": 0.654, "formation_energy_eV_per_atom": -0.499, "structure_is_from": "Alexandria"}, {"formula": "Sc5Al3C4", "space_group": "P4/mbm", "share_of_atoms": 0.218, "formation_energy_eV_per_atom": -0.649, "structure_is_by_analogy": true}, {"formula": "Sc4C3", "space_group": "I-43d", "share_of_atoms": 0.127, "formation_energy_eV_per_atom": -0.641, "structure_is_from": "the Materials Project"}], "energy_above_that_mixture_meV_per_atom": -145}, "structure": {"cell": {"a": 4.502}, "sites": [["Sc", "3c", 0, 0.5, 0.5], ["Al", "1a", 0, 0, 0], ["C", "1b", 0.5, 0.5, 0.5]], "relaxed_in": "r²SCAN", "before_relaxation": {"source": "a calculated one from the Materials Project", "space_group": "Pm-3m", "cell": {"a": 4.509}, "sites": [["Sc", "3c", 0, 0.5, 0.5], ["Al", "1a", 0, 0, 0], ["C", "1b", 0.5, 0.5, 0.5]]}}, "repeats": [{"of": "relaxation and ground state", "report": ["VASP relaxed Sc₃AlC again in r²SCAN, from our DFT code's structure but with its own starting spins, with VASP's own PAW files and energies of the elements. Our DFT code's values are in brackets.", "It has space group Pm-3m, with a = 4.502 Å (4.502 Å).", "Formation energy: −0.691 eV per atom (−0.695).", "Volume: 18.24 Å³ per atom (18.25).", "Gap: 0.00 eV (0.00)."], "run_times": {"this_calculation": ["The learned potential PET-OMat, finite-difference Hessian to precondition DFT's relaxation (5 atoms): 9 s on 4 vCPUs (AMD EPYC)."]}}], "notes_on_the_results": {"notes": ["The relaxed crystal is itself among the listed phases, one from the Materials Project, and the Materials Project or the COD lists a sample in its space group.", "No lower state came from starting with parallel spins.", "It has no gap, as the valence and conduction bands overlap, by at least 0.22 eV."]}, "run_times": {"relaxation_and_ground_state": ["Our DFT code, r²SCAN single point, 5 runs (5 atoms): from 4 s (500 k-points, light settings) to 6 s (500 k-points, spin-polarised, light settings) on 4 vCPUs (AMD EPYC), summing to 27 s.", "Our DFT code, r²SCAN relaxation (5 atoms, 500 k-points, 4 steps): 9 s on 4 vCPUs (AMD EPYC).", "Our DFT code, r²SCAN single point with band energies, 4 runs (5 atoms, 500 k-points): from 5 s (bands at 7 k-points) to 10 s (bands at 118 k-points) on 4 vCPUs (AMD EPYC), summing to 29 s.", "Together these used 4.3 vCPU-minutes."]}}